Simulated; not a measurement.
{"formula": "Li2BaPtCl8", "space_group": "P-1", "property": "orbital make-up of the electronic states", "method": {"name": "r²SCAN+rVV10, with Löwdin's projections of the states", "program": "our DFT code", "known_error": "In our tests on 61 crystals, our DFT code and VASP agreed within 0.05 eV on a centre and 1 point on a share nine times in ten, but another choice of orbitals often changes a share by 10 to 60% of itself, and typically moves a centre by 0.1 eV, or by 0.3 for an early metal's d and 0.7 for a metal's p."}, "notes": ["Our DFT code projects the states on free atoms' orbitals, made orthogonal by Löwdin's method, and our own script averages over energy, so counts and shares are approximate.", "A shell's centre is the mean energy of the middle 80% of its filled states, over all its element's atoms, and its marks are the means around their 10% and 90% points. Its count includes its share of the bonds, so a formally empty shell has one too.", "Energies are from the valence-band top, and states are counted down to −12 eV, or −17 for Ba 5p and Cl 3p. A shell may have gaps between its marks, so its centre is a mean and needn't be a level. Weight in a distant band can pull a mark far out, and the centre too.", "The shares of the highest filled and the lowest empty state are means over any states that are degenerate with them. Those within 0.3 eV can differ, since a flatter band nearby can outweigh that state.", "The rest of the states lies in shells that aren't named, such as most elements' outer s, or in no orbital, as between the atoms. Most metals' empty p shells aren't projected on, so their neighbours' counts and shares take in part of that weight.", "The empty d shell of Ba is projected on for the shares, and not for the counts.", "The d shell of Ba is wide enough to take in part of the neighbours' states, so its weight in the filled states can be too high.", "These states are calculated without spin–orbit coupling, which would split Ba 5p and Pt 5d.", "The remaining notes are on the crystal's structure and ground state.", "In our tests on compounds of Rh, Ir, Pd, Pt or Au with oxygen or a halogen, the gap in r²SCAN+rVV10 was typically 30 to 50% narrower than HSE06's, which may itself be too wide."], "structure": {"cell": {"a": 5.963, "b": 6.527, "c": 7.775, "alpha": 72.35, "beta": 84.08, "gamma": 87.48}, "sites": [["Li", "2i", 0.4839, 0.5178, 0.7932], ["Ba", "1a", 0, 0, 0], ["Pt", "1g", 0, 0.5, 0.5], ["Cl", "2i", 0.0565, 0.5167, 0.7879], ["Cl", "2i", 0.1848, 0.8266, 0.3751], ["Cl", "2i", 0.3295, 0.2963, 0.5016], ["Cl", "2i", 0.484, 0.777, 0.9453]], "relaxed_in": "r²SCAN+rVV10", "starting_structure": "a calculated one from the Alexandria database"}, "values": {"filled_shells": {"Ba 5p": {"electrons_per_atom": 6.0, "centre_eV": -11.5, "lower_mark_eV": -11.7, "upper_mark_eV": -11.3}, "Pt 5d": {"electrons_per_atom": 8.0, "centre_eV": -3.73, "lower_mark_eV": -5.4, "upper_mark_eV": -0.7}, "Cl 3p": {"electrons_per_atom": 5.5, "centre_eV": -1.97, "lower_mark_eV": -4.6, "upper_mark_eV": -0.6}}, "shares_within_0.3_eV_of_the_valence_band_top_percent": {"Cl 3p": 85, "Pt 5d": 13, "the rest": 1}, "shares_within_0.3_eV_of_the_conduction_band_bottom_percent": {"Cl 3p": 52, "Pt 5d": 40, "Ba 5d": 1, "the rest": 7}, "shares_of_the_highest_filled_state_percent": {"Cl 3p": 76, "Pt 5d": 23, "Ba 5d": 1, "the rest": 1}, "shares_of_the_lowest_empty_state_percent": {"Cl 3p": 49, "Pt 5d": 41, "Ba 5d": 3, "the rest": 7}}, "ground_state": {"method": "r²SCAN+rVV10", "program": "our DFT code", "energy_above_hull_meV_per_atom": 75, "magnetic_order": "none"}, "notes_on_the_results": {"notes": ["The highest energy at which Ba 5p holds most of the states is −11.24 eV, and the next band begins 5.35 eV above that."]}, "run_times": {"this_property": ["Our DFT code, r²SCAN+rVV10 single point with density of states, 2 runs (12 atoms, 80 k-points, 720-point k-mesh for the density of states): 20 to 21 s each on 16 vCPUs (AMD EPYC).", "Of these, the runs added for the analysis of the shells (methods run: r²SCAN+rVV10) used 5.3 vCPU-minutes.", "Of these, the runs added for the analysis of the band edges (methods run: r²SCAN+rVV10) used 5.6 vCPU-minutes.", "A calculation may also rest on runs that weren't added for it."]}}